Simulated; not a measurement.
{"formula": "CsLiUCl5", "space_group": "C2/c", "property": "band gap", "method": {"name": "HSE06, without phonons or spin–orbit coupling", "program": "dft", "known_error": "We have no test on such magnets, and in our tests on four magnetic dioxides of actinides HSE06 missed the measured gap by 0.3 eV on average."}, "notes": ["The least direct gap is taken within one spin.", "Spin–orbit coupling, which is left out, splits a partly filled f shell, and may change this gap markedly.", "Coordinates of k are in the reciprocal axes of the conventional cell.", "The remaining notes are on the crystal's structure and ground state.", "The ground state's moments on uranium are the spins alone, without the orbital moments that spin–orbit coupling brings. The real moments on uranium, and their order, may be quite different, or they may vanish.", "r²SCAN+U can choose the wrong magnetic order, or give one to a crystal that really has none."], "caution": "The crystal's structure or ground state is in some doubt; see the notes after the results.", "values": {"band_gap_eV": 3.08, "gap_type": "indirect, but nearly direct", "valence_top_at": "zone-boundary point k = (0, 1, 0)", "conduction_bottom_at": "Γ", "least_direct_gap_eV": 3.1, "least_direct_gap_at": "Γ", "band_gap_with_spin_orbit_eV": null, "sizes_of_the_largest_moments_within_atomic_spheres_μB": {"U": 2.72}}, "structure": {"cell": {"a": 9.248, "b": 12.484, "c": 10.362, "beta": 112.81}, "sites": [["Cs", "4e", 0, 0.3476, 0.25], ["Li", "4e", 0, 0.6915, 0.25], ["U", "4a", 0, 0, 0], ["Cl", "4e", 0, 0.0772, 0.25], ["Cl", "8f", 0.1004, 0.2021, 0.6095], ["Cl", "8f", 0.1949, 0.4258, 0.9176]], "relaxed_in": "r²SCAN+U (U = 1 eV on uranium)", "starting_structure": "a calculated one from the Alexandria database"}, "ground_state": {"method": "r²SCAN+U", "program": "dft", "energy_above_hull_meV_per_atom": 41, "band_gap_eV": 2.42, "band_gap_with_spin_orbit_eV": 2.14, "magnetic_order": "ferromagnetic", "kind_of_order_is_decided_in_this_method": false}, "notes_on_the_results": {"notes": ["Both edges belong to the majority spin.", "HSE06 with spin–orbit coupling isn't set up here for magnets. The change that the coupling makes in r²SCAN+U would leave a gap of 2.80 eV, but what it does to this partly filled shell there needn't hold in HSE06.", "The remaining notes are on the crystal's structure and ground state.", "The magnetic order is undecided, since the lowest states are too close to rank with confidence."]}, "run_times": {"this_property": ["HSE06 single point with band energies (16 atoms, 18 k-points, bands at 5 k-points, spin-polarised): 22 min on 16 vCPUs (Intel Xeon).", "HSE06 single point with band energies (16 atoms, 18 k-points, bands at 5 k-points, spin-polarised): 5.5 min on 32 vCPUs (Intel Xeon).", "PBEsol+U single point, 2 runs (16 atoms, 9 k-points, spin-polarised): 28 s to 4.5 min each on 4 vCPUs (Intel Xeon).", "PBEsol+U search for the lowest filling of the orbitals (16 atoms, 9 k-points, spin-polarised, light settings): 4.0 min on 4 vCPUs (Intel Xeon).", "Together these used 9.5 vCPU-hours."]}}